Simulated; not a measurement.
{"film": "amorphous In–Si–Zn oxide (In:Si:Zn = 3:1:2)", "defect": "one added H", "series": "Added H atoms in amorphous In–Si–Zn oxide (In:Si:Zn = 3:1:2), from site to site", "method": "Plane-wave PAW DFT in our DFT code, at the one k-point (¼, ¼, ¼) and at the film's own fixed lattice. r²SCAN found the structures, with the middle of a smooth cutoff at 330 eV in the searches and then at 540 eV. HSE06, DD-PBE0 and HISS are single points at those structures, at 510 eV. DD-PBE0 has 1/ε∞ = 0.282 of exact exchange, by the film's calculated ε∞, and HISS is a double range-separated hybrid. An even number of electrons was relaxed without spin, and then tested for a lower magnetic state in r²SCAN, but in the hybrids only at saddles with a narrow gap. \"HSE06, relaxed\" is no single point, but has each structure converged again in HSE06. At each charge DFT relaxed starting structures about the site, and for a full shell that stayed there a learned potential proposed more. The lowest form at the site was taken, which needn't be the lowest in the cell. Where hops were searched, it then settled, step by step, into any lower minimum that it reaches with its electrons kept, either over less than 0.2 eV or, if that minimum is no hop away, by a way no higher than its lowest hop. Values are for the settled form unless they say otherwise. H was searched throughout one sphere, of radius 3.5 Å about an O, so its forms lie at different places. At +1 it's a hydroxyl. At −1 it was searched as H⁻ on metal, and separately as a hydroxyl beside two electrons that metals trap within 4.2 Å of the H, and a level takes the lower of those in each method unless it says otherwise. That second search mostly began by drawing two metals together as the O between them made way, or by making room for a lone pair on any Sn, Sb or Ge. It had no learned potential, hops or settling, so how fast its form arises is unknown, and charge 0 wasn't started from it. A formation energy has the Fermi level at the conduction edge, counts O from ½O₂ and H from ½H₂ at rest, and has Kumagai and Oba's correction for a charge's images. A level (q/q′) is the Fermi level at which those charges tie. Levels are counted from the same method's conduction edge in the perfect cell, with its atoms at rest, so a negative one is in the gap and a positive one in the band. That edge is at Γ, from a 2×2×2 mesh. Electrons that spread over more than a quarter of the atoms are the band's, and give no value. Atoms' shares and charges, lengths and harmonic wavenumbers are r²SCAN's. A free energy adds the ideal gas and three modes for each atom that comes or goes, and no other change in the film's vibrations or edges. To see whether the glass itself had relaxed, each full shell's form was undone, with any missing O put back in the best of up to 25 holes. A form one hop away wasn't, and may include such a gain. It's the end of one of the lowest few hops, and others may end lower. A metal counts as bonded to O and to H within 2.65 and 2.45 Å for In, 2.15 and 1.95 Å for Si and 2.5 and 2.25 Å for Zn. A bond to O is broken or made if it passes that by 0.15 Å on both sides. Coordinates are in Å from the O, the vacant site, the H or the middle of two H.", "film's_making": "The film is modelled by 6 cubic and periodic cells of 145 atoms, with no surface and no hydrogen of their own. They're fully oxidised (In at +3, Si at +4, Zn at +2), so no cation dopes them, and they have no carriers. A learned potential cooled each from a melt, at 30 K/ps from 1,900 to 700 K, at no pressure. Its cations began mixed at random, and cells so small can't show whether they would separate. r²SCAN relaxed the cells to zero pressure, though a cube keeps a shear stress, mostly of 1 to 2 GPa, and aged them: it put a vacancy (neutral, and +2) or a proton at each O, or a hydride beside each metal atom, relaxed, undid that and relaxed again, and kept forms that were over 0.04 eV lower with no O–O or metal–metal bond. A wider search can still find lower ones. A sputtered or ALD film isn't made so, and its structure may differ.", "known_errors": "A random sample of defects was repeated, across some tens of amorphous oxides of In or Sn with various other cations. At the same structures, 34 r²SCAN levels differed in VASP by 0.03 eV, and 70 formation energies by 0.05 (root mean squares; 2 and 4% of the gap). From each method's conduction edge, 136 levels lay on average 0.53 eV higher in r²SCAN than in the RPA with G₀W₀'s edge, and 0.38 higher in HSE06 (20 and 14% of G₀W₀'s gap). DD-PBE0's and HISS's differed from the RPA's by 2 and 4% of it (root mean squares), though their gaps are 19 and 23% wider. None of those was a one-electron level, or that of a hydroxyl's own search. At 16 sites in ten oxides with other cations than In, Ga and Zn, about 50% more starts were added to r²SCAN's search for a hydroxyl at −1. Fourteen kept their energy within 0.05 eV. One came out 0.09 eV higher, and one 0.74 lower, which lowers its level by about a third of r²SCAN's gap. The following tests are of the same methods in amorphous In–Ga–Zn oxides. At 34 sites r²SCAN's search was repeated with twice the effort and another seed. Of their 60 forms, 49 kept their energy within 0.05 eV. Seven came out lower, by up to 0.4 eV (about 30% of r²SCAN's gap), and four higher, by up to 0.75. Forms in five compositions were relaxed again in cells eight times as large, in r²SCAN at the lower cutoff and with no new search. Some bare vacancies then gave their electrons to the band, and fell by 0.4 to 1.5 eV (30% of r²SCAN's gap or more), so the small cell can hold forms that a film wouldn't. They were all three neutral ones whose filled level lay within 0.3 eV of the conduction edge, three of 13 from there to 0.7, and seven of nine at +1 within 0.6, but none of 13 deeper forms. With electrons kept at the defect, 39 levels moved by 0.05 eV (root mean square; 4% of that gap), and 81 formation energies by 0.06, but 20 others, in which more than five atoms move over 0.5 Å, by 0.18 (15%). Those tests were made before the hydroxyl was searched at −1. With about twice the starts its energy stayed within 0.05 eV at 17 of 24 sites, fell at six, by up to 0.3 eV (about 25% of r²SCAN's gap), and rose at one, by 0.4. A site then also starts from the whole cell's other minima, which lowered about one in eight, by a median of 0.3 eV and up to 1.2. Others may be missed by as much. In cells eight times as large, 20 forms with two electrons trapped beside one H were relaxed again too. Five of the nine whose filled level lay over r²SCAN's conduction edge or within 0.3 eV of it gave them to the band, but none of 11 deeper ones. With their electrons kept, their levels moved by 0.05 eV (root mean square; 3% of r²SCAN's gap). With the hydroxyl, 13 r²SCAN levels differed in VASP by 0.02 eV (2% of the gap), and 11 lay on average 0.57 eV over the RPA's, HSE06's 0.36 over, DD-PBE0's 0.04 under and HISS's 0.06 over (19, 12, 1 and 2% of G₀W₀'s gap). The correction for images puts its whole charge at the H, which by a model of two point charges lowers its level by about 0.02 eV.", "lab_check": "Nothing that this method gives for defects in this film has been checked against measurements. Against six measured amorphous oxides with Sn or Mg, HSE06's gaps were on average 31% too narrow, and HISS's and DD-PBE0's 12 and 15% off (root mean squares). What follows is of the same method in oxides of In, Ga and Zn alone. We found no measured thermodynamic level or formation energy of this defect in an amorphous film, so those and their trends with composition are unchecked. r²SCAN and HSE06 make H a shallow donor in crystalline ZnO, In₂O₃ and β-Ga₂O₃, as H or muonium is observed to be, while DD-PBE0 and HISS put its (+1/−1) level 0.3 eV under β-Ga₂O₃'s conduction edge. In dense amorphous InGaZnO₄ each method makes the lowest H⁺ stabler than the lowest H⁻ up to the conduction edge, in all eight cells, and in HSE06 no neutral atom was stable at any of 58 sites, as measured carriers and muons imply. A hydroxyl beside two trapped electrons, which was searched after that check, is stabler than the cell's lowest H⁺ at the edge in one of them in DD-PBE0 and HISS, and in none in r²SCAN or HSE06. With no bar set, H⁻'s filled level there (at the 50 or so sites where it stood out from the valence band) was on average 27% shallower in HSE06 than a measured state that grows with H but may be OH's, and 3 to 6% deeper in HISS and DD-PBE0. Five of hydrogen's harmonic wavenumbers in crystalline ZnO and In₂O₃ were 5.3% from measured ones in r²SCAN (root mean square, with the stretches' anharmonicity taken out), which just misses our bar of 5%. HSE06's gap of amorphous InGaZnO₄ is 21% under measured ones, and DD-PBE0's and HISS's are 8 to 9% over.", "cell": {"atoms": "In30 Si10 Zn20 O85", "side_Å": 12.23, "film's_density_g/cm³": 5.81}, "site": "cell 5, site 71, an O that was chosen at random, apart from its cell's others", "cell's_gap_eV": {"r²SCAN": 1.31, "HSE06": 2.4, "DD-PBE0": 3.4, "HISS": 3.3, "HSE06, relaxed": 2.47}, "calculated_static_permittivity_in_the_correction": 13.3, "charges": [{"charge": "+1", "starting_structures": "48, of which 7 went to another place or bonding", "hydrogen_is": "a hydroxyl", "hydrogen": [{"nearest_O_Å": 0.986, "next_O_Å": 1.72, "between_those_O_Å": 2.69, "nearest_O's_metals": "Zn at 2.05 Å (4 O), In at 2.21 Å (6 O), In at 2.65 Å (7 O)", "Bader_charge_e": 0.6}], "from_the_chosen_site_Å": 3.22, "film's_change": {"furthest_move": "Zn by 0.93 Å", "move_over_0.5_Å": "2 Zn, 5 O and 1 In", "bonds_broken": "2 In–O and 2 Zn–O", "bonds_made": "4 In–O and 2 Zn–O"}, "atoms_within_3.5_Å_xyz": "H 0.00 0.00 0.00; O -0.42 0.16 0.88; O 0.80 -0.65 -1.38; Zn 0.89 -0.98 1.96; In -1.09 -1.03 -2.08; Zn 1.11 1.07 -2.07; O -2.64 0.09 -0.76; In 0.22 2.08 1.79; O 2.16 1.71 1.23; O 2.50 -1.49 0.97; O -0.79 1.19 -2.73; Zn 2.15 -2.01 -1.00; O -1.63 -2.60 -0.72; O -0.46 3.22 -0.16; In -2.16 -2.18 1.29; In -2.94 0.77 1.39; O -0.09 -2.70 1.99; In -2.21 2.13 -1.45; O 0.56 0.29 3.40", "H's_wavenumbers_cm⁻¹": [3274, 996, 974], "formation_energy_eV": {"r²SCAN": -1.32, "HSE06": -1.1, "DD-PBE0": -0.68, "HISS": -0.68, "HSE06, relaxed": -1.04}, "of_which_the_images'_correction_in_r²SCAN_eV": 0.1}, {"charge": "0", "searched_without": "any start from the hydroxyl beside trapped electrons, which with one electron may be a form too, and the lowest", "starting_structures": "2, of which 2 gave electrons to the conduction band", "no_form": "r²SCAN found none here, and the hybrids weren't tried."}, {"charge": "−1", "searched_as": "H⁻ on metal", "starting_structures": "45, of which 10 gave electrons to the conduction band and 7 went to another place or bonding", "hydrogen_is": "H on metal", "hydrogen": [{"nearest_O_Å": 2.351, "its_metals": "Zn at 1.58 Å (3 O), Zn at 1.86 Å (4 O)", "Bader_charge_e": -0.42}], "from_the_chosen_site_Å": 2.48, "film's_change": {"furthest_move": "O by 0.59 Å", "move_over_0.5_Å": "1 O", "bonds_broken": "1 Zn–O"}, "atoms_within_3.5_Å_xyz": "H 0.00 0.00 0.00; Zn -1.56 0.22 0.06; Zn 0.92 -0.70 1.45; O 2.23 0.51 0.53; O -0.74 -0.66 2.54; O -1.86 0.96 -1.77; In 2.27 0.67 -1.55; O 1.20 -2.60 0.68; O -2.59 -1.48 0.36; O 2.23 -1.42 -1.55; O -0.65 -2.14 -2.18; O -2.56 1.48 1.39; O 0.93 1.99 -2.51; Zn -0.86 2.65 -1.95; In -1.42 -3.11 -0.58; Si 2.55 -2.38 -0.23", "H's_wavenumbers_cm⁻¹": [1779, 855, 393], "highest_filled_Kohn–Sham_level_with_over_8%_on_H,_where_near_or_over_the_valence_edge_eV": {"r²SCAN": -0.78, "HSE06": -1.68, "DD-PBE0": -2.65, "HISS": -2.46, "HSE06, relaxed": -1.75}, "formation_energy_eV": {"r²SCAN": 1.17, "HSE06": 1.1, "DD-PBE0": 0.66, "HISS": 0.73, "HSE06, relaxed": 1.05}, "of_which_the_images'_correction_in_r²SCAN_eV": 0.12, "to_add_for_a_free_energy_eV": {"for its H, against 0.05 bar of H₂": {"100 °C": 0.3, "250 °C": 0.41}}}, {"charge": "−1", "searched_as": "a hydroxyl beside two trapped electrons", "starting_structures": "99, of which 5 went to another place or bonding, 42 gave electrons to the conduction band and 6 trapped their charge elsewhere in the film. The structure given was relaxed from a minimum of another search in this cell", "hydrogen_is": "a hydroxyl", "hydrogen": [{"nearest_O_Å": 0.974, "next_O_Å": 2.46, "between_those_O_Å": 2.78, "nearest_O's_metals": "Zn at 2.01 Å (4 O), In at 2.23 Å (6 O), In at 2.48 Å (5 O)", "Bader_charge_e": 0.57}], "trapped_electrons": {"of_the_highest_filled_level": "In with 4 O has 23% (and gains 0.55 e), In with 5 O has 18% (and gains 0.48 e)", "closest_of_those_metals": "In–In at 2.81 Å, against 4.57 in the perfect film"}, "from_the_chosen_site_Å": 3.05, "film's_change": {"furthest_move": "In by 2.09 Å", "move_over_0.5_Å": "1 In, 7 O and 1 Zn", "bonds_broken": "6 In–O and 1 Zn–O", "bonds_made": "2 In–O and 3 Zn–O"}, "atoms_within_3.5_Å_xyz": "H 0.00 0.00 0.00; O 0.74 -0.60 0.21; O 1.28 2.10 -0.21; In 1.89 0.93 1.36; O -1.66 1.89 -0.26; Zn 0.28 -2.14 1.40; Zn -2.45 -1.01 -0.13; In 1.90 -0.61 -1.99; O -1.61 -1.64 1.65; O 0.35 0.71 -2.80; Zn -1.51 1.40 -2.16; O 0.02 0.50 3.05; O -2.36 -0.44 -1.96; Zn -0.29 3.18 0.25", "H's_wavenumbers_cm⁻¹": [3603, 859, 776], "trapped_electrons'_Kohn–Sham_level_eV": {"r²SCAN": -0.2, "HSE06": -0.73, "DD-PBE0": -1.6, "HISS": -1.17, "HSE06, relaxed": -0.95}, "formation_energy_eV": {"r²SCAN": 0.26, "HSE06": 0.03, "DD-PBE0": -0.38, "HISS": -0.28, "HSE06, relaxed": -0.02}, "of_which_the_images'_correction_in_r²SCAN_eV": 0.08, "relaxed_at_+1,_in_r²SCAN_at_the_lower_cutoff": {"over_the_form_given_at_+1_eV": 0.91, "film's_furthest_atom_from_its_first_place_Å": 1.93}}], "level_(+1/−1)_from_the_conduction_edge_eV": {"r²SCAN": 0.79, "HSE06": 0.57, "DD-PBE0": 0.15, "HISS": 0.2, "HSE06, relaxed": 0.51}, "that_level_with_each_form_at_−1_eV": {"searched as H⁻ on metal": {"r²SCAN": 1.24, "HSE06": 1.1, "DD-PBE0": 0.67, "HISS": 0.7, "HSE06, relaxed": 1.05}, "searched as a hydroxyl beside two trapped electrons": {"r²SCAN": 0.79, "HSE06": 0.57, "DD-PBE0": 0.15, "HISS": 0.2, "HSE06, relaxed": 0.51}}, "stable_charge_at_the_conduction_edge,_before_any_hop": {"r²SCAN": "+1", "HSE06": "+1", "DD-PBE0": "+1", "HISS": "+1", "HSE06, relaxed": "+1"}, "those_methods_agree_on_it": true, "notes": ["At charge +1, the film doesn't go back once the defect is undone, but in r²SCAN stays 0.14 eV over where it began.", "In the second form at −1, in r²SCAN, the highest filled level lies over the conduction edge or within 0.3 eV of it, so in a larger cell the band may take its electrons.", "In the second form at −1, the film doesn't go back once the defect is undone, but in r²SCAN stays 0.26 eV over where it began."], "note_on_the_runs": "A run of rough relaxations has up to four, with the time of all and the steps of the longest.", "run_times": ["rough r²SCAN relaxations of a search, in our DFT code, 58 runs (145 to 146 atoms): 64 to 1,732 s each on 4 vCPUs (AMD EPYC, AMD EPYC 9755, Intel Xeon).", "relaxations with a learned potential, and not DFT, 2 runs (146 atoms): 6 to 7 s each on one shared H100.", "r²SCAN relaxation and single point, in our DFT code, 6 runs (145 to 146 atoms): 118 to 454 s each on 8 vCPUs (AMD EPYC, AMD EPYC 9755, Intel Xeon).", "single points in HSE06, DD-PBE0, HISS, with the search for lower states, in our DFT code, 4 runs (145 to 146 atoms): 34 to 53 s each on one H100.", "HSE06 relaxation and single point, in our DFT code, 4 runs (145 to 146 atoms): 19 to 23 s each on one H100.", "r²SCAN force constants by finite differences, in our DFT code, 3 runs (146 atoms): 151 to 352 s each on 8 vCPUs (AMD EPYC, AMD EPYC 9755).", "the molecule H₂ in each method, in our DFT code (2 atoms): 59 s on one H200.", "single points in r²SCAN, HSE06, DD-PBE0, HISS, with the search for lower states, in our DFT code (145 atoms): 94 s on one H100.", "single points in HSE06, with the search for lower states, in our DFT code (145 atoms): 35 s on one H100."]}